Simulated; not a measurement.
{"formula": "Zr3Al3N", "space_group": "Fd-3m", "property": "electric field gradients and quadrupole couplings", "method": {"name": "r²SCAN", "program": "dft", "known_error": "In our tests on 74 crystals, 83 quadrupole couplings of various elements lay typically 10% from the measured ones, and within 25% four times in five, though small ones can be far off."}, "notes": ["The gradients are for atoms at rest. Vzz is the tensor's principal value of largest size. A coupling is the size of eQVzz/h, for the isotope's tabulated quadrupole moment Q (Stone, IAEA, INDC(NDS)-0833, 2021). A site's number counts its element's sites in the structure's order."], "caution": "Some of these results are doubtful; see the notes after them.", "structure": {"origin_choice": 2, "cell": {"a": 12.261}, "sites": [["Zr", "48f", 0.4402, 0.125, 0.125], ["Al", "16c", 0, 0, 0], ["Al", "32e", 0.2094, 0.2094, 0.2094], ["N", "16d", 0.5, 0.5, 0.5]], "relaxed_in": "r²SCAN", "starting_structure": "a calculated one from the Alexandria database"}, "values": {"sites": {"Zr": {"Vzz_1e21_V_per_m2": -9.86, "asymmetry": 0.15, "isotope": "91Zr", "quadrupole_coupling_size_MHz": 41.9, "highest_NQR_line_MHz": 12.5}, "Al1": {"Vzz_1e21_V_per_m2": 0.62, "asymmetry": 0.0, "Vzz_axis": "along ⟨111⟩", "isotope": "27Al", "quadrupole_coupling_size_MHz": 2.21, "highest_NQR_line_MHz": 0.664}, "Al2": {"Vzz_1e21_V_per_m2": 0.49, "asymmetry": 0.0, "Vzz_axis": "along ⟨111⟩", "isotope": "27Al", "quadrupole_coupling_size_MHz": 1.75, "highest_NQR_line_MHz": 0.524}, "N": {"Vzz_1e21_V_per_m2": -0.34, "asymmetry": 0.0, "isotope": "14N", "quadrupole_coupling_size_MHz": 0.168, "highest_NQR_line_MHz": 0.126}}}, "ground_state": {"method": "r²SCAN", "program": "dft", "energy_above_hull_meV_per_atom": 38, "magnetic_order": "none"}, "notes_on_the_results": {"notes": ["By Löwdin's projections, Al1's p orbital along the axis of Vzz holds 0.70 electrons, and the two across it 0.82 each on average; Al2's p orbital along the axis of Vzz holds 0.77 electrons, and the two across it 0.81 each on average. These counts move charge from anions to cations, so they compare only between sites with like neighbours, and to about 0.03 electron. In our tests an imbalance of under 0.2 electron followed the gradient poorly.", "At Zr and N, a coarser mesh of k-points may change the gradient by up to a quarter, or by 0.04 × 10²¹ V/m² where it is small."]}, "run_times": {"this_property": ["r²SCAN single point with electric field gradients (28 atoms, 6×6×6 k-mesh): 9 s on 16 vCPUs (AMD EPYC).", "r²SCAN single point with electric field gradients (28 atoms, 5×5×5 k-mesh): 15 s on 4 vCPUs (AMD EPYC).", "r²SCAN single point (28 atoms, 6×6×6 k-mesh): 14 s on 16 vCPUs (AMD EPYC).", "Together these used 7.1 vCPU-minutes."]}}